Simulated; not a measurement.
{"formula": "Ca2AgAu3", "space_group": "Cm", "property": "optical response and colour of a metal", "method": {"name": "r²SCAN", "program": "dft", "known_error": "In our tests on 21 metals, its reflectance near 633 nm missed the measured one by 4 percentage points in the median, but by 19 to 28 in copper, TiN and AuAl₂, and in an earlier test by 38 in VN."}, "notes": ["The spectrum is that of independent particles, without local fields or spin–orbit coupling. The free electrons' damping isn't calculated, but taken as 0.1 eV. The transitions between bands are smeared by 0.1 eV, and their lifetimes, which would smooth peaks and dips, are left out.", "A reflectance is a flat surface's at normal incidence, and the colour is that of its mirror reflection in daylight. They and ε are means over polarisations. The film is free-standing and has that mean ε, and the sunlight is AM1.5G. The sphere is far smaller than the wavelength, and a value for a range is a mean over photon energy. The dip is the lowest clear local minimum from 390 to 750 nm, and its place is only rough.", "r²SCAN puts the filled d bands of Au too high, so any transitions from them begin too low, in a true metal by some tenths of an eV.", "The lowest plasmon is taken as the first energy at which ε₁ rises through zero with an ε₂ under 2, or under 5 if that zero is sharp. The strongest peak of energy loss can lie far higher. Over 8 eV ε₁ often grazes zero, so the plasmon can be many eV wide, and another zero could have counted. Its energy hasn't been tested against measurement."], "values": {"unscreened_plasma_energy_of_free_electrons_eV": 4.96, "least_unscreened_plasma_energy_over_polarisations_eV": 4.4, "polarisation_of_plasmon_and_onset": "in the direction in which the crystal conducts best", "lowest_plasmon_eV": 8.36, "interband_onset_eV": null, "reflectance_percent": {"450 nm": 57, "550 nm": 60, "633 nm": 52, "650 nm": 50}, "permittivity_at_633_nm": {"ε1": -2.5, "ε2": 15}, "dip_in_reflectance": {"wavelength_nm": 720, "reflectance_percent": 45}, "interband_ε2": {"0.5 eV": 64, "0.75 eV": 32, "1 eV": 14, "1.25 eV": 12, "1.5 eV": 12, "2 eV": 14, "3 eV": 5.8, "5 eV": 5.0}, "plasmonic_quality_−ε1/ε2_at_633_nm": 0.17, "colour_CIELAB": {"L*": 81, "a*": -7, "b*": 0, "C*": 7}, "sunlight_absorbed_by_an_opaque_piece_percent": 38, "daylight_through_a_10_nm_film_percent": 31, "width_of_hyperbolic_range_eV": 0.0, "absorption_of_a_small_sphere_in_water_um2_per_um3": {"400 to 700 nm": 27, "700 to 1350 nm": 9.6}, "mean_interband_ε2_from_800_to_2500_nm": 23}, "structure": {"cell": {"a": 10.758, "b": 4.6, "c": 7.102, "beta": 129.96}, "sites": [["Ca", "2a", 0, 0, 0], ["Ca", "2a", 0.0885, 0, 0.5899], ["Ag", "2a", 0.3806, 0, 0.189], ["Au", "2a", 0.3831, 0, 0.5994], ["Au", "2a", 0.6996, 0, 0.406], ["Au", "2a", 0.7069, 0, 0.994]], "relaxed_in": "r²SCAN", "starting_structure": "a calculated one from the Open Quantum Materials Database"}, "ground_state": {"method": "r²SCAN", "program": "dft", "energy_above_hull_meV_per_atom": 15, "magnetic_order": "none"}, "notes_on_the_results": {"notes": ["The free electrons' plasma energy is 4.96 eV (5.6 along b, 4.8 at 62° from c and 4.4 at 23° from a). The plasmon is given for light polarised in the direction in which the crystal conducts best. That polarisation's ε₁ first rises through zero at 3.32 eV, but with an ε₂ of 4.5 that is too damped to count as a plasmon. With such a loss a zero counts only if its width is under a fifth of its energy, and this one's width is 1.65 eV. The lowest zero that is sharp, or has little loss, is the plasmon at 8.36 eV.", "Up to 8 eV, the mean ε₂ of the transitions between bands has local peaks of 14 at 2.0 eV and 6.5 at 4.2 eV. For light polarised in the direction in which the crystal conducts best, the ε₂ of the transitions between bands is already over 1 at 0.3 eV, the lowest energy that is looked at, so no onset is given. A clear window, in which it stays under 1 just above the plasmon, is looked for only where the plasmon lies under 5 eV.", "At 633 nm, by axis, ε is −11 + 19i nearly perpendicular to the bc plane, −4.1 + 17i along b and 7.9 + 7.9i at 4° from c. Depending on the polarisation, the reflectance runs from 33 to 66%, a contrast of 34 points by the unrounded values.", "Between 0.5 and 5 eV, a small sphere of it in water absorbs with its most prominent peak at 3.09 eV, where its cross-section for each volume is 60 μm² per μm³ and ε is −2.8 + 4.1i for the polarisation that absorbs most. By 5 eV that cross-section has risen further, to 86. The sphere's plasmon needs ε₁ near −3.5 and a small ε₂.", "From 3.33 eV to 5.47 eV, ε₁ is negative for one polarisation and positive for another, and that is the widest of several such stretches. But to count as hyperbolic it has to be larger in size than ε₂ in both, and no such range is 0.05 eV wide. Within that stretch it comes nearest at 3.73 eV, where ε is −1.6 + 5.3i at 5° from c and 1.6 + 5.5i along b."]}, "run_times": {"this_property": ["r²SCAN single point with independent-particle optics (6 atoms, 450 k-points, 99 bands, k·p interpolation between the k-points): 94 s on 4 vCPUs (AMD EPYC)."]}}